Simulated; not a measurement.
{"formula": "CeYCu2O2Te2", "space_group": "P4mm", "property": "orbital make-up of the electronic states", "method": {"name": "r²SCAN, with Löwdin's projections of the states", "program": "our DFT code", "known_error": "In our tests on 61 crystals, our DFT code and VASP agreed within 0.05 eV on a centre and 1 point on a share nine times in ten, but another choice of orbitals often changes a share by 10 to 60% of itself, and typically moves a centre by 0.1 eV, or by 0.3 for an early metal's d and 0.7 for a metal's p."}, "notes": ["Our DFT code projects the states on free atoms' orbitals, made orthogonal by Löwdin's method, and our own script averages over energy, so counts and shares are approximate.", "A shell's centre is the mean energy of the middle 80% of its filled states, over all its element's atoms, and its marks are the means around their 10% and 90% points. Its count includes its share of the bonds, so a formally empty shell has one too.", "What a shell has below the lowest energy that is counted, as in the 2s bands of N, O and F, is left out, so its count can be short.", "Energies are from the valence-band top, and states are counted down to −12 eV, or −17 for Te 5s. A shell may have gaps between its marks, so its centre is a mean and needn't be a level. Weight in a distant band can pull a mark far out, and the centre too.", "The shares of the highest filled and the lowest empty state are means over any states that are degenerate with them. Those within 0.3 eV can differ, since a flatter band nearby can outweigh that state.", "The rest of the states lies in shells that aren't named, such as most elements' outer s, or in no orbital, as between the atoms. Most metals' empty p shells aren't projected on, so their neighbours' counts and shares take in part of that weight.", "The d shells of Ce and Y are wide enough to take in part of the neighbours' states, so their weight in the filled states can be too high.", "These states are calculated without spin–orbit coupling, which would split Ce 4f and Te 5p.", "The remaining notes are on the crystal's structure and ground state.", "r²SCAN leaves the 4f electron of trivalent Ce at the Fermi level, which can make an insulator a metal. A partly filled 4f shell has several states in r²SCAN, and a calculation can end in one that is up to 0.1 eV per atom above the lowest.", "Beside the open 4f shell of trivalent Ce, Eu or Yb, the gap in r²SCAN usually opens at the 4f levels, and was 4 to 8 times too narrow in our tests on five oxides.", "r²SCAN can choose the wrong magnetic order, or give one to a crystal that really has none."], "caution": "The crystal's structure or ground state is in some doubt; see the notes after the results.", "values": {"filled_shells": {"Ce 5d": {"electrons_per_atom": 1.3, "centre_eV": -5.01, "lower_mark_eV": -6.2, "upper_mark_eV": -2.1}, "Ce 4f": {"electrons_per_atom": 1.2, "centre_eV": -0.47, "lower_mark_eV": -4.2, "upper_mark_eV": 0.0}, "Y 4d": {"electrons_per_atom": 1.3, "centre_eV": -5.05, "lower_mark_eV": -6.1, "upper_mark_eV": -2.4}, "Cu 3d": {"electrons_per_atom": 9.8, "centre_eV": -3.01, "lower_mark_eV": -4.3, "upper_mark_eV": -1.8}, "O 2p": {"electrons_per_atom": 4.8, "centre_eV": -4.97, "lower_mark_eV": -6.0, "upper_mark_eV": -3.9}, "Te 5s": {"electrons_per_atom": 1.7, "centre_eV": -12.38, "lower_mark_eV": -12.9, "upper_mark_eV": -9.4}, "Te 5p": {"electrons_per_atom": 4.8, "centre_eV": -3.91, "lower_mark_eV": -6.1, "upper_mark_eV": -1.3}}, "shares_within_0.3_eV_of_the_valence_band_top_percent": {"Ce 4f": 96, "O 2p": 1, "Ce 5d": 1, "Te 5p": 1}, "shares_within_0.3_eV_of_the_conduction_band_bottom_percent": {"Ce 4f": 86, "Ce 5d": 7, "Y 4d": 1, "Te 5p": 1, "O 2p": 1, "Cu 3d": 1, "the rest": 3}, "shares_of_the_highest_filled_state_percent": {"Ce 4f": 94, "O 2p": 2, "Te 5p": 2, "Ce 5d": 1, "Cu 3d": 1}, "shares_of_the_lowest_empty_state_percent": {"Ce 4f": 73, "Ce 5d": 16, "Y 4d": 2, "O 2p": 1, "Cu 3d": 1, "the rest": 8}}, "structure": {"cell": {"a": 4.062, "c": 9.373}, "sites": [["Ce", "1a", 0, 0, 0], ["Y", "1b", 0.5, 0.5, 0.2384], ["Cu", "2c", 0.5, 0, 0.6213], ["O", "2c", 0.5, 0, 0.1294], ["Te", "1a", 0, 0, 0.4399], ["Te", "1b", 0.5, 0.5, 0.8013]], "relaxed_in": "r²SCAN", "starting_structure": "a calculated one from the Open Quantum Materials Database"}, "ground_state": {"method": "r²SCAN", "program": "our DFT code", "energy_above_hull_meV_per_atom": 37, "magnetic_order": "antiferromagnetic", "kind_of_order_is_decided_in_this_method": false}, "notes_on_the_results": {"notes": ["The remaining notes are on the crystal's structure and ground state.", "The magnetic order is undecided, since the states that were compared may fill their orbitals differently."]}, "run_times": {"this_property": ["Our DFT code, r²SCAN single point with density of states (16 atoms, 112 k-points, 896-point k-mesh for the density of states, spin-polarised): 2.2 min on 16 vCPUs (Intel Xeon)."]}}